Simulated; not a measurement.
{"guest": "S", "face": "IrAl(110)", "about": "S in place of Al, from the face inwards. That bears on whether it gathers at the face of a growing film of IrAl, or is buried in it. The face was cut from the crystal with a = 3.01 Å, with Al and Ir outermost.", "method": "Plane-wave PAW DFT in VASP 6.6.1, with its usual datasets at 450 eV. rev-vdW-DF2 made the structures, from the proposals of the learned potential PET-MAD. RPBE, BEEF-vdW and r²SCAN+rVV10 are single points on those, with all lengths scaled to each one's own lattice. The face is an ideal one, in a small cell with no other defect, and energies are electronic unless they say otherwise. The slab is Al24Ir24, 10.8 Å thick with its lowest 16 atoms held, in a cell of 0.51 nm² by 24.1 Å. Its k-mesh is 3×3 for structures and 5×5 for energies, which are extrapolated from a Gaussian smearing of 0.2 eV, and have a dipole correction. The slab's runs have no spin, and each state was tested for a magnet from one start in rev-vdW-DF2. Against rev-vdW-DF2's, lengths are +0.8% in RPBE, +0.5% in BEEF-vdW, -0.5% in r²SCAN+rVV10. The guest is counted from H2S less H2, in the gas, and the atom that it replaces from solid Al, which needn't be in equilibrium with this compound.", "search": "One Al atom was replaced in each of 3 of its planes. At each site, PET-MAD relaxed 32 starts up to 1.5 Å off the site, and DFT the lowest one or two that stayed within 2.4 Å of it and left the other atoms on theirs. Any structure in which whole planes of the film had slid was set aside, even if lower, since these values are for the unfaulted film. The guest may be lower between the atoms, on top of the face, or where a neighbour has filled the site, none of which is sought here, and nor is any barrier.", "known_errors": ["Our check against measurements, mostly quoted ones, had only lone atoms in pure metals, with no halogen and only two on a lattice site. It added the interstitials' zero-point energies. For the deepest H's energy against the enthalpy of solution in the bulk, in 14 cases (H), rev-vdW-DF2 was off by a mean 0.11 eV (24% of their mean size), and by 21% in the changes between them, which met our mark. The first figure is 42% in RPBE, 52% in BEEF-vdW and 23% in r²SCAN+rVV10. For the face's state against the deepest, beside the enthalpy of segregation, in 15 cases (C, S, Si and H), rev-vdW-DF2 was off by a mean 0.29 eV (23% of their mean size), and by 56% in the changes between them, which missed our mark. The first figure is 25% in RPBE, 25% in BEEF-vdW and 30% in r²SCAN+rVV10. Those on a lattice site were off by 0.70 eV (50%) and 0.75 eV (79%), against measurements that we had marked beforehand as weak.", "In random samples, the differences between a case's states and tops moved by a mean 0.01 eV (1% of their mean size) and at most 0.10 eV, in 174 cases, with two more k-points each way in rev-vdW-DF2. Lone atoms' formation energies then moved by a mean 0.01 eV (1% of their mean size) and at most 0.14 eV, in 171 cases. The Bader charges' grid wasn't tested.", "Our DFT code, a second code with its own datasets, differed on the energies between states and tops by a mean 0.02 eV (1% of their mean size) and at most 0.14 eV, in 122 cases, and in r²SCAN+rVV10 by a mean 0.02 eV (1% of their mean size) and at most 0.15 eV, in 122 cases. It didn't repeat the formation energies.", "On lattice sites, a larger slab moved those differences in rev-vdW-DF2 by a mean 0.11 eV (13% of their mean size) and at most 0.53 eV, in 18 cases, and the formation energies by a mean 0.09 eV (5% of their mean size) and at most 0.59 eV, in 20 cases.", "Between the atoms, a larger slab moved those differences in rev-vdW-DF2 by a mean 0.08 eV (4% of their mean size) and at most 0.37 eV, in 9 cases, and the formation energies by a mean 0.05 eV (4% of their mean size) and at most 0.20 eV, in 9 cases.", "With three times the starts, on the same potential, 1 of 119 states and 1 of 15 tops were new or over 0.05 eV lower."], "sites": [{"site_under_the_outermost_atoms_Å": 0.0, "the_guest_lies": "beside or over the vacancy, rather than in it", "formation_energy_eV": {"rev-vdW-DF2": 1.26, "RPBE": 1.61, "BEEF-vdW": 1.25, "r²SCAN+rVV10": 1.36, "range": "0.36 eV, 26% of their mean size", "signs": "agree"}, "energy_over_that_at_4.4_Å_eV": {"rev-vdW-DF2": -2.81, "RPBE": -3.04, "BEEF-vdW": -3.12, "r²SCAN+rVV10": -3.5, "range": "0.69 eV, 22% of their mean size", "signs": "agree"}, "in_rev-vdW-DF2": {"move_off_the_site_Å": 1.38, "height_over_the_clean_face's_outermost_atoms_Å": 0.91, "nearest_neighbours_Å": {"Al": [2.35], "Ir": [2.41, 2.41]}, "bader_charge_e": -0.64, "largest_move_of_a_film_atom_Å": 0.2, "it_and_its_neighbours_Å": "S 0.00 0.00 0.91; Al -1.76 1.24 -0.03; Ir 0.85 1.92 -0.27; Ir -1.53 -1.44 -0.27"}}, {"site_under_the_outermost_atoms_Å": 2.2, "the_guest_lies": "in the site", "formation_energy_eV": {"rev-vdW-DF2": 3.29, "RPBE": 3.89, "BEEF-vdW": 3.61, "r²SCAN+rVV10": 3.91, "range": "0.62 eV, 17% of their mean size", "signs": "agree"}, "energy_over_that_at_4.4_Å_eV": {"rev-vdW-DF2": -0.78, "RPBE": -0.76, "BEEF-vdW": -0.77, "r²SCAN+rVV10": -0.95, "range": "0.19 eV, 23% of their mean size", "signs": "agree"}, "in_rev-vdW-DF2": {"move_off_the_site_Å": 0.45, "height_over_the_clean_face's_outermost_atoms_Å": -1.86, "nearest_neighbours_Å": {"Ir": [2.28, 2.28, 2.44, 2.44]}, "bader_charge_e": -0.22, "largest_move_of_a_film_atom_Å": 0.19, "it_and_its_neighbours_Å": "S 0.00 0.00 -1.86; Ir 1.40 -0.72 -0.22; Ir -1.15 1.08 -0.22; Ir -2.30 -0.67 -2.34; Ir 0.14 -2.39 -2.34"}}, {"site_under_the_outermost_atoms_Å": 4.4, "the_guest_lies": "in the site", "formation_energy_eV": {"rev-vdW-DF2": 4.07, "RPBE": 4.65, "BEEF-vdW": 4.38, "r²SCAN+rVV10": 4.86, "range": "0.79 eV, 18% of their mean size", "signs": "agree"}, "in_rev-vdW-DF2": {"move_off_the_site_Å": 0.35, "height_over_the_clean_face's_outermost_atoms_Å": -4.1, "nearest_neighbours_Å": {"Ir": [2.32, 2.32, 2.47, 2.47, 2.79, 2.79], "Al": [2.81]}, "bader_charge_e": -0.18, "largest_move_of_a_film_atom_Å": 0.13, "it_and_its_neighbours_Å": "S 0.00 0.00 -4.10; Ir -1.12 1.01 -2.33; Ir 1.32 -0.73 -2.33; Ir -2.34 -0.73 -4.42; Ir 0.09 -2.44 -4.42; Ir 0.09 2.77 -4.41; Ir 2.58 1.01 -4.41; Al -1.17 -1.65 -2.14"}}], "run_times": ["rev-vdW-DF2 single points on a crystal at several volumes in VASP, 2 runs (1 to 2 atoms): 364 to 395 s each on 16 vCPUs (AMD EPYC).", "RPBE single points on a crystal at several volumes in VASP, 2 runs (1 to 2 atoms): 19 to 24 s each on 16 vCPUs (AMD EPYC).", "BEEF-vdW single points on a crystal at several volumes in VASP, 2 runs (1 to 2 atoms): 347 to 438 s each on 16 vCPUs (AMD EPYC).", "r²SCAN+rVV10 single points on a crystal at several volumes in VASP, 2 runs (1 to 2 atoms): 100 to 107 s each on 16 vCPUs (AMD EPYC).", "a search with the learned potential PET-MAD, 4 runs (48 atoms): 46 to 51 s each on 16 vCPUs (AMD EPYC).", "rev-vdW-DF2 relaxation of a slab in VASP, with the learned potential PET-MAD choosing the steps, 6 runs (48 atoms): 246 to 588 s each on 16 vCPUs (AMD EPYC).", "rev-vdW-DF2 single point on a slab in VASP, with Bader's charges by critic2, 4 runs (48 atoms): 258 to 413 s each on 16 vCPUs (AMD EPYC).", "RPBE, BEEF-vdW and r²SCAN+rVV10 single points on a slab in VASP, 4 runs (48 atoms): 1,068 to 1,588 s each on 16 vCPUs (AMD EPYC, Intel Xeon).", "rev-vdW-DF2 test for spin in VASP, 4 runs (48 atoms): 490 to 706 s each on 16 vCPUs (AMD EPYC, Intel Xeon).", "rev-vdW-DF2 relaxation of a molecule, and its single points in four functionals, in VASP, 2 runs (2 to 3 atoms): 132 to 206 s each on 16 vCPUs (AMD EPYC)."]}